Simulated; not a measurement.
{"formula": "La2CoO4", "space_group": "Cmce", "property": "relaxed structure and formation energy", "method": {"name": "r²SCAN+U (U = 2.3 eV on Co)", "program": "dft", "known_error": "On oxides and halides with a U in our tests, it missed measured formation enthalpies by 0.03 eV per atom and volumes by 1% on average. Its competing phases and elements may have used one too. Put on one zero, their energies agreed within 0.13 meV per atom in nine of ten, but about one magnetic run in fifty ended in another state."}, "notes": ["A learned potential took the relaxation's first steps, and DFT finished it. No distortion of lower symmetry was looked for, except any that an order of spins or orbitals brings, so the crystal may be unstable against one.", "The hull is built from a list of measured and predicted phases of these elements, in the same method. Most of those were relaxed by a learned potential and then loosely by DFT, which in a few left the potential's cell as it was.", "The energies of the metals with a U, and of O₂, F₂ and Cl₂, each have a shift that is fitted to measured formation enthalpies.", "A label such as O1 counts that element's sites, in the structure's order.", "The formation energy is relative to double hcp La, Co's fitted energy and O₂'s fitted energy.", "In our tests on oxides, the gap in r²SCAN with a U missed measured ones by 0.5 eV on average, and was about as often too wide as too narrow.", "r²SCAN+U can choose the wrong magnetic order, or give one to a crystal that really has none."], "caution": "Some of these results are doubtful; see the notes after them.", "values": {"formation_energy_eV_per_atom": -3.034, "energy_above_hull_meV_per_atom": 13, "band_gap_eV": 2.5, "gap_is_direct": false, "least_direct_gap_eV": 2.54, "density_g_per_cm3": 6.83, "volume_Å3_per_atom": 13.93, "magnetic_order": "antiferromagnetic", "kind_of_order_is_decided_in_this_method": true, "net_moment_μB_per_formula_unit": 0.0, "dimensions_of_bonding": 3, "is_polar": false, "nearest_neighbours_Å": {"Co–O": 1.98, "La–O": 2.32}, "neighbours": {"La": "8 O at 2.32 to 2.80 Å [1 more O at 3.34 Å]", "Co": "6 O (4 at 1.98 and 2 at 2.31 Å) [CoO₆ octahedron, uneven bonds]", "O1": "2 Co at 1.98 Å (168° apart) and 4 La (2 at 2.55 and 2 at 2.72 Å)", "O2": "1 Co at 2.31 Å and 4 La (1 at 2.32, 1 at 2.44 and 2 at 2.80 Å)"}, "shortest_distances_of_other_pairs_Å": {"La–Co": 3.24, "La–La": 3.47, "Co–Co": 3.94}, "lowest_mixture_of_other_formulas": [{"formula": "La2O3", "space_group": "P-3m1", "share_of_atoms": 0.714, "formation_energy_eV_per_atom": -3.771, "structure_is_from": "the Materials Project"}, {"formula": "CoO", "space_group": "P6_3mc", "share_of_atoms": 0.286, "formation_energy_eV_per_atom": -1.233, "structure_is_from": "the Materials Project"}], "energy_above_that_mixture_meV_per_atom": 13}, "measured": ["The measured magnetic order is antiferromagnetic (quoted by Jacobs et al., Journal of the American Chemical Society, 2026).", "The measured Néel temperature is 275 K, on a single crystal (quoted by Scott et al., Chemistry of Materials, 2022).", "A real order can be non-collinear, or repeat over a longer distance than any of the few arrangements that are calculated.", "Measured: volume 13.50 Å³/atom (diffraction)."], "structure": {"cell": {"a": 5.465, "b": 12.581, "c": 5.672}, "sites": [["La", "8f", 0, 0.1379, 0.4839], ["Co", "4a", 0, 0, 0], ["O", "8e", 0.25, 0.484, 0.25], ["O", "8f", 0, 0.1814, 0.0653]], "relaxed_in": "r²SCAN+U (U = 2.3 eV on Co)", "before_relaxation": {"source": "a calculated one from the Open Quantum Materials Database", "space_group": "Cmce", "cell": {"a": 5.435, "b": 12.442, "c": 5.682}, "sites": [["La", "8f", 0, 0.1378, 0.4835], ["Co", "4a", 0, 0, 0], ["O", "8e", 0.25, 0.481, 0.25], ["O", "8f", 0, 0.1812, 0.0666]]}}, "notes_on_the_results": {"notes": ["The CoO in the mixture lies 4 meV per atom below its usual form, which is in space group Fm-3m (COD 1533087).", "Another structure of this formula, one from the Materials Project in space group I4/mmm, lies 14 meV per atom above the crystal.", "The relaxed crystal is itself among the listed phases, one from the Materials Project, and the Materials Project or the COD lists a sample in its space group.", "Occupations of the d shells' natural orbitals, out of 1 for each spin, with U = 2.3 eV on Co: Co, majority 1.00, 0.99 × 4 and minority 0.98 × 2, 0.21, 0.10, 0.07.", "The electrons with a U may settle in several states, and this is the lowest that a search found in this cell.", "The band gap is indirect, from the zone-boundary point k = (0, 0, 0.5) to the zone-boundary point k = (0, 1, 0). The least direct gap lies at the zone-boundary point k = (0, 1, 0). Here k is in the reciprocal axes of the conventional cell."]}, "run_times": {"relaxation_and_ground_state": ["r²SCAN+U single point, 12 runs: from 8 s (14 atoms, 48 k-points, light settings) to 34 s (28 atoms, 24 k-points, spin-polarised, light settings) on 4 vCPUs (AMD EPYC), summing to 4.2 min.", "r²SCAN+U single point, 4 runs (spin-polarised): from 8 s to 21 s (both of those: 14 atoms, 200 k-points) on 16 vCPUs (AMD EPYC), summing to 48 s.", "r²SCAN+U search for the lowest filling of the orbitals, 2 runs (14 atoms, 3×3×3 k-mesh, spin-polarised, light settings): 18 to 71 s each on 4 vCPUs (AMD EPYC).", "r²SCAN+U relaxation, 2 runs (14 atoms, spin-polarised, 7 steps): 20 s (120 k-points) and 22 s (48 k-points) on 16 vCPUs (AMD EPYC).", "r²SCAN+U single point with band energies, 2 runs (14 atoms, 200 k-points, spin-polarised): 15 s (bands at 10 k-points) and 23 s (bands at 87 k-points) on 16 vCPUs (AMD EPYC).", "Together these used 57 vCPU-minutes."]}}